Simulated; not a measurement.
{"formula": "Ni3Pt13", "space_group": "Amm2", "property": "magnetic ground state among collinear orders", "method": {"name": "r²SCAN", "program": "dft", "known_error": "On metals of V to Ni other than oxides and halides in our tests, it told rightly whether a magnet has a net moment or is an antiferromagnet in 82 of 96, made strong magnets' net moments 14% too large on average, and gave moments to 13 of 22 that have no magnetic order. Its competing phases and elements may have used any of our builds. Put on one zero, their energies agreed within 0.13 meV per atom in nine of ten, but about one magnetic run in fifty ended in another state."}, "notes": ["The moments are spins alone, and a site's is that within a sphere whose radius is about 0.4 of its atom's shortest bond.", "A label such as Ni1 counts that element's sites, in the structure's order.", "The values with spin–orbit coupling rest on a further run, with no atom moved and the spins started along c. All the others leave it out.", "Moments that are too large can reverse the polarisation's sign, as they do in iron.", "In our tests r²SCAN made most magnetic metals' net moments too large, a few by over half. A weak moment can be several times too large, and even a large one may not be real."], "caution": "Some of these results are doubtful; see the notes after them.", "values": {"magnetic_order": "ferromagnetic", "kind_of_order_is_decided_in_this_method": true, "net_moment_μB_per_formula_unit": 6.86, "magnetisation_T": 0.34, "site_moments_μB": {"Ni1": 1.13, "Ni2": 1.16, "Pt1": 0.3, "Pt2": 0.26, "Pt3": 0.33, "Pt4": 0.28, "Pt5": 0.32, "Pt6": 0.25, "Pt7": 0.29}, "spin_polarisation_at_fermi_level_percent": -41, "with_spin_orbit": {"sizes_of_spin_moments_μB": {"Ni": 1.08, "Pt": 0.2}, "net_spin_moment_μB_per_formula_unit": 5.56}, "without_it_on_the_same_k_points": {"sizes_of_spin_moments_μB": {"Ni": 1.12, "Pt": 0.24}, "net_spin_moment_μB_per_formula_unit": 6.11}, "list_of_orders": [{"order": "parallel spins", "energy_meV_per_magnetic_atom": 0}, {"order": "spins opposed in none of the Ni1–Ni2 pairs at 2.75 Å, none of the Ni2–Ni2 pairs at 3.88 Å, half of the Ni1–Ni2 pairs at 4.75 Å and none at 6.13 Å", "energy_meV_per_magnetic_atom": 22}, {"order": "spins opposed in none of the Ni1–Ni2 pairs at 2.75 Å, none of the Ni2–Ni2 pairs at 3.88 Å, half of the Ni1–Ni2 pairs at 4.75 Å and half at 6.13 Å", "energy_meV_per_magnetic_atom": 30}, {"order": "spins opposed in all of the Ni1–Ni2 pairs at 2.75 Å, none of the Ni2–Ni2 pairs at 3.88 Å, all of the Ni1–Ni2 pairs at 4.75 Å and all at 6.13 Å", "energy_meV_per_magnetic_atom": 44}]}, "structure": {"cell": {"a": 7.758, "b": 7.778, "c": 7.756}, "sites": [["Ni", "2a", 0, 0, 0], ["Ni", "4c", 0.2497, 0, 0.2507], ["Pt", "2a", 0, 0, 0.4912], ["Pt", "2b", 0.5, 0, 0.0093], ["Pt", "2b", 0.5, 0, 0.4981], ["Pt", "4c", 0.2445, 0, 0.752], ["Pt", "4d", 0, 0.242, 0.246], ["Pt", "4e", 0.5, 0.248, 0.2526], ["Pt", "8f", 0.2455, 0.2457, 0.001]], "relaxed_in": "r²SCAN", "starting_structure": "a calculated one from the Alexandria database"}, "ground_state": {"method": "r²SCAN", "program": "dft", "energy_above_hull_meV_per_atom": 23}, "notes_on_the_results": {"notes": ["By their coarse meshes of k-points, the list's energies can be several meV off.", "The polarisation is averaged over about 0.1 eV, and is negative since it favours the minority spin.", "This is the lowest state found from 16 collinear starts. The list's distances and energies, per Ni, are from rougher runs with fewer k-points, on the structure relaxed from parallel spins. With the two compared states relaxed and with the full k-points, the best other state lies 6.6 meV per Ni higher. The list leaves out further states, from +35 up."]}}